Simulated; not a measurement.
{"material": "amorphous Hf₀.₈Mg₀.₂O₁.₈ on monolayer MoSe₂", "family": "amorphous insulators on monolayer channels", "design": {"channel": "MoSe2", "host": "Hf", "guest": "Mg", "share": 0.2, "nitrogen": 0}, "what": "one periodic stack of amorphous Hf₀.₈Mg₀.₂O₁.₈ and monolayer MoSe₂, with two interfaces", "formula": "Hf36Mg9Mo12H8O85Se24", "method": "A stack is periodic, with one perfect trigonal prismatic sheet of 12 formula units between the two faces of a film of the insulator. The film was melted and quenched alone by the learned potential PET-MAD, with every mass set to 25 u, and four hydrogens on each face, which extra anions balance (two H₂O in an oxide). Restraints kept it within 21 Å, the anions apart, and each hydrogen on an anion near its face. That potential, with D3's dispersion, laid the sheet on the film and set the stack's height. Then r²SCAN+rVV10 relaxed its atoms for up to about eight steps at Γ, and r²SCAN at one other k-point lined up the sheet and the film's middle by the potentials at their atoms. The insulator's edges are medians over 6 cells of the glass alone, which PET-MAD quenched and r²SCAN relaxed. They are from PBE0 with 1/ε∞ of exact exchange, in one snapshot of PET-MAD's zero-point and 300 K vibrations. The sheet is cut from the 2H crystal, as r²SCAN+rVV10 relaxes that. Its edges are the free sheet's in HSE06, each moved as spin–orbit coupling moves r²SCAN's. The code is our DFT code, but for the crystal, the spin–orbit shifts and the glass's ε∞, which are VASP's.", "check_against_measurements": {"summary": "This method failed its check, against 20 barriers for holes by photoemission on MoS₂ and WS₂ of one or more layers. A change of insulator was 1.31 eV off (root mean square), where 0.5 was allowed and predicting no change gives 1.28. The values were 1.0 eV off, and the worst, one each of TiO₂ and ZnO, 2.5 eV. Three changes of channel on silica were 0.95 eV off, against 0.57. Six conduction edges by internal photoemission were from 0.4 eV too low to 1.4 eV too high. These figures are from before hydrogen was tethered to the anions in the melt. The channel's gap, which the barrier for electrons subtracts, is unchecked, as are the density, the permittivity and the bonds.", "properties": {}}, "caveats": ["The barriers rest on the dipoles of the film's faces, which the potential and the assumed amount of hydrogen set, and the standard errors leave that out. The potential feels no long-range field, and nothing keeps a film unpolarised. So a stack's barriers are for the film's middle, between faces whose own can differ by 2 eV. An insulator that is grown on a sheet may meet it quite differently, and its screening of the sheet's gap isn't included.", "A stack has a gap if r²SCAN gives it over 0.3 eV at its one k-point. The others are averaged in, and the mean is unsound if they are the majority.", "By our own rule, a cell is partly crystallised if its cations' strongest Bragg peak is over half a perfect crystal's. Glassy ones have 0.15 to 0.4 of it, and some lie between.", "The hybrid's gaps of these glasses can miss those of real films by about 2 eV either way. Silica's is 9.9 eV against a measured 8.9 (Afanas'ev and Stesmans, 2000).", "The quick quench leaves defects in some films, such as molecules of water, or silicon with under four anions."], "this_stack": {"electron_barrier_ev": 2.018, "hole_barrier_ev": 2.371, "r2scan_gap_at_one_k_point_ev": 2.002}, "mean_of_all_stacks": {"electron_barrier_ev": 2.124, "hole_barrier_ev": 2.266, "percent_with_a_gap": 100.0}, "partly_crystallised": false, "strongest_bragg_peak_of_the_cations": 0.288, "closest_pair_across_without_hydrogen": {"atoms": "Se–O", "angstrom": 2.88}, "hydrogens_on_no_anion": 0, "oxygens_with_two_or_more_hydrogens": 0, "quench_ps": 13.8, "structure_from_learned_potential": {"lattice_angstrom": [[11.46, 0.0, 0.0], [-5.73, 9.924, 0.0], [0.0, 0.0, 26.233]], "sites_fractional": [["Mo", 0.1759, 0.6504, 0.0697], ["Se", 0.8418, 0.3163, 0.0063], ["Se", 0.8406, 0.3133, 0.1308], ["Mo", 0.3415, 0.9831, 0.0696], ["Se", 0.0085, 0.65, 0.0067], ["Se", 0.0092, 0.6509, 0.1321], ["Mo", 0.1751, 0.1492, 0.0704], ["Se", 0.841, 0.8167, 0.0073], ["Se", 0.8431, 0.8178, 0.1331], ["Mo", 0.3419, 0.4832, 0.0708], ["Se", 0.0081, 0.1485, 0.007], ["Se", 0.009, 0.1503, 0.1337], ["Mo", 0.5087, 0.8172, 0.0705], ["Se", 0.176, 0.4835, 0.0071], ["Se", 0.174, 0.4833, 0.1331], ["Mo", 0.5084, 0.3171, 0.0701], ["Se", 0.175, 0.9836, 0.0066], ["Se", 0.1754, 0.9825, 0.1327], ["Mo", 0.6761, 0.6501, 0.0709], ["Se", 0.3416, 0.3172, 0.0074], ["Se", 0.3413, 0.3157, 0.1337], ["Mo", 0.8413, 0.9831, 0.0707], ["Se", 0.51, 0.6503, 0.0085], ["Se", 0.5085, 0.6504, 0.1339], ["Mo", 0.6736, 0.148, 0.069], ["Se", 0.3426, 0.8166, 0.0068], ["Se", 0.3411, 0.817, 0.1331], ["Mo", 0.8411, 0.4828, 0.0696], ["Se", 0.5076, 0.1505, 0.0064], ["Se", 0.5084, 0.15, 0.1324], ["Mo", 0.0087, 0.8173, 0.0697], ["Se", 0.6749, 0.484, 0.0071], ["Se", 0.6751, 0.4826, 0.1332], ["Mo", 0.0088, 0.3157, 0.0696], ["Se", 0.6749, 0.9816, 0.0068], ["Se", 0.6746, 0.984, 0.1335], ["O", 0.7188, 0.9317, 0.696], ["O", 0.3011, 0.0794, 0.5414], ["Mg", 0.4624, 0.1645, 0.5889], ["O", 0.7288, 0.1079, 0.4485], ["Hf", 0.9646, 0.7164, 0.586], ["O", 0.6935, 0.6257, 0.736], ["O", 0.6267, 0.3051, 0.4079], ["O", 0.4078, 0.288, 0.7605], ["O", 0.4047, 0.0485, 0.8103], ["O", 0.7933, 0.751, 0.2607], ["O", 0.5853, 0.2959, 0.681], ["O", 0.6962, 0.4621, 0.3116], ["O", 0.1561, 0.1899, 0.5878], ["Mg", 0.5726, 0.0409, 0.8155], ["Hf", 0.8677, 0.6442, 0.7131], ["Hf", 0.4238, 0.6009, 0.6406], ["O", 0.2639, 0.7528, 0.6674], ["O", 0.8729, 0.9001, 0.7586], ["O", 0.021, 0.7207, 0.7621], ["O", 0.9176, 0.5864, 0.3739], ["O", 0.4957, 0.4308, 0.3921], ["O", 0.7988, 0.5935, 0.6383], ["O", 0.8056, 0.9405, 0.5915], ["O", 0.1112, 0.5469, 0.7133], ["O", 0.2915, 0.4921, 0.3818], ["O", 0.0901, 0.1829, 0.6927], ["O", 0.4891, 0.8013, 0.4148], ["O", 0.2455, 0.4147, 0.7583], ["Hf", 0.6974, 0.5226, 0.3848], ["O", 0.0201, 0.0081, 0.3463], ["Hf", 0.8682, 0.4591, 0.2964], ["Mg", 0.4429, 0.6733, 0.3492], ["O", 0.4195, 0.3206, 0.5912], ["Mg", 0.6711, 0.3883, 0.4992], ["Hf", 0.3106, 0.2678, 0.5257], ["O", 0.0374, 0.7989, 0.6567], ["O", 0.3209, 0.1178, 0.6593], ["Hf", 0.0201, 0.0651, 0.419], ["O", 0.4454, 0.9837, 0.6053], ["Hf", 0.3433, 0.3773, 0.3369], ["O", 0.4422, 0.4358, 0.6757], ["O", 0.8727, 0.0157, 0.2657], ["Hf", 0.6565, 0.7849, 0.7508], ["O", 0.3236, 0.8396, 0.49], ["O", 0.4751, 0.2956, 0.4868], ["O", 0.6779, 0.7428, 0.4808], ["O", 0.3284, 0.753, 0.3352], ["Hf", 0.7826, 0.8776, 0.3212], ["Hf", 0.0834, 0.3569, 0.7139], ["Mg", 0.4885, 0.9168, 0.3039], ["O", 0.0238, 0.9109, 0.5474], ["O", 0.4361, 0.0118, 0.2594], ["Hf", 0.6618, 0.7746, 0.5603], ["Hf", 0.1936, 0.736, 0.7453], ["O", 0.271, 0.9364, 0.7259], ["Hf", 0.7041, 0.1958, 0.3839], ["O", 0.8925, 0.2031, 0.5505], ["O", 0.0535, 0.9168, 0.4475], ["O", 0.5175, 0.6282, 0.806], ["O", 0.842, 0.433, 0.2233], ["O", 0.1795, 0.0501, 0.2484], ["Hf", 0.3872, 0.8184, 0.5581], ["O", 0.5664, 0.5958, 0.5995], ["Hf", 0.846, 0.3322, 0.5865], ["Hf", 0.0656, 0.1024, 0.28], ["O", 0.7317, 0.1811, 0.6379], ["O", 0.8925, 0.2239, 0.7362], ["Hf", 0.4439, 0.7388, 0.8415], ["Hf", 0.4381, 0.1386, 0.739], ["O", 0.5988, 0.8357, 0.3115], ["Mg", 0.3041, 0.0426, 0.2955], ["Hf", 0.8742, 0.7757, 0.4832], ["O", 0.0606, 0.5067, 0.3147], ["O", 0.8389, 0.4639, 0.72], ["O", 0.3288, 0.026, 0.4393], ["Mg", 0.0243, 0.3364, 0.3421], ["O", 0.1513, 0.2907, 0.3061], ["O", 0.819, 0.2685, 0.3215], ["Hf", 0.2437, 0.9144, 0.6481], ["O", 0.784, 0.5676, 0.4573], ["O", 0.2936, 0.7295, 0.8039], ["Hf", 0.9158, 0.2638, 0.4746], ["Mg", 0.6404, 0.5863, 0.2839], ["O", 0.6585, 0.3392, 0.5783], ["O", 0.8774, 0.3612, 0.4157], ["Hf", 0.4174, 0.2177, 0.4123], ["Hf", 0.2604, 0.2564, 0.6514], ["O", 0.0172, 0.2437, 0.4081], ["Hf", 0.126, 0.701, 0.3377], ["O", 0.7165, 0.6894, 0.3557], ["O", 0.4571, 0.5341, 0.2968], ["Hf", 0.1352, 0.5635, 0.6327], ["O", 0.3659, 0.2099, 0.3363], ["O", 0.4812, 0.6673, 0.7104], ["Mg", 0.9052, 0.0583, 0.7176], ["O", 0.6312, 0.212, 0.7762], ["O", 0.5678, 0.8685, 0.5221], ["O", 0.8792, 0.9792, 0.4848], ["Hf", 0.9756, 0.5539, 0.4464], ["O", 0.01, 0.7044, 0.5027], ["O", 0.5286, 0.8004, 0.6139], ["Hf", 0.9737, 0.068, 0.5532], ["Hf", 0.606, 0.441, 0.6315], ["O", 0.6037, 0.8882, 0.7977], ["O", 0.2942, 0.6256, 0.5841], ["O", 0.9843, 0.3666, 0.6433], ["Hf", 0.6618, 0.8985, 0.45], ["O", 0.5223, 0.033, 0.3679], ["O", 0.2305, 0.4422, 0.6514], ["O", 0.1559, 0.6954, 0.415], ["O", 0.5401, 0.0404, 0.7066], ["O", 0.3675, 0.6264, 0.9017], ["O", 0.8415, 0.3803, 0.5089], ["O", 0.5142, 0.9245, 0.879], ["O", 0.3385, 0.4445, 0.5034], ["O", 0.0872, 0.4578, 0.4729], ["O", 0.0926, 0.2071, 0.4946], ["O", 0.98, 0.5458, 0.5905], ["O", 0.9955, 0.6771, 0.2777], ["O", 0.191, 0.8132, 0.5768], ["Hf", 0.6118, 0.9866, 0.6514], ["O", 0.7975, 0.7003, 0.5524], ["O", 0.8071, 0.9569, 0.3936], ["Hf", 0.7424, 0.2689, 0.7148], ["O", 0.2424, 0.2294, 0.4229], ["Hf", 0.1931, 0.9151, 0.5009], ["O", 0.2314, 0.9008, 0.3481], ["Hf", 0.435, 0.4718, 0.7541], ["Hf", 0.3529, 0.8726, 0.4058], ["Hf", 0.2145, 0.3974, 0.4467], ["H", 0.8105, 0.7972, 0.2285], ["H", 0.9486, 0.7266, 0.2714], ["H", 0.4547, 0.0344, 0.2241], ["H", 0.8942, 0.5104, 0.2019], ["H", 0.9296, 0.8882, 0.7825], ["H", 0.3764, 0.5647, 0.9236], ["H", 0.3181, 0.9733, 0.8182], ["H", 0.4687, 0.9295, 0.909]]}, "structure_after_r2scan": {"lattice_angstrom": [[11.46, 0.0, 0.0], [-5.73, 9.924, 0.0], [0.0, 0.0, 26.233]], "sites_fractional": [["Mo", 0.2132, 0.6359, 0.0697], ["Se", 0.8793, 0.3021, 0.0057], ["Se", 0.8792, 0.3001, 0.1318], ["Mo", 0.3785, 0.9693, 0.0699], ["Se", 0.0463, 0.6363, 0.0064], ["Se", 0.0466, 0.6363, 0.1324], ["Mo", 0.2125, 0.1352, 0.0704], ["Se", 0.8801, 0.8037, 0.0064], ["Se", 0.8794, 0.8028, 0.1329], ["Mo", 0.3787, 0.4691, 0.0701], ["Se", 0.0462, 0.1352, 0.0066], ["Se", 0.0456, 0.1362, 0.1336], ["Mo", 0.5461, 0.8033, 0.0698], ["Se", 0.2125, 0.4691, 0.0065], ["Se", 0.2118, 0.4688, 0.1333], ["Mo", 0.5452, 0.3032, 0.0694], ["Se", 0.2127, 0.9698, 0.0065], ["Se", 0.2127, 0.969, 0.1339], ["Mo", 0.7127, 0.6364, 0.0693], ["Se", 0.3779, 0.3023, 0.0067], ["Se", 0.3791, 0.3025, 0.1336], ["Mo", 0.8788, 0.9695, 0.07], ["Se", 0.5459, 0.6361, 0.0068], ["Se", 0.5464, 0.6364, 0.1333], ["Mo", 0.7125, 0.1351, 0.0691], ["Se", 0.3792, 0.8033, 0.0066], ["Se", 0.3794, 0.8028, 0.1333], ["Mo", 0.8784, 0.4683, 0.0693], ["Se", 0.5451, 0.1358, 0.0062], ["Se", 0.5467, 0.137, 0.1327], ["Mo", 0.0468, 0.8037, 0.0698], ["Se", 0.7122, 0.4694, 0.0059], ["Se", 0.7111, 0.4699, 0.1321], ["Mo", 0.0463, 0.3022, 0.0693], ["Se", 0.7126, 0.9686, 0.0061], ["Se", 0.7121, 0.9697, 0.1333], ["O", 0.7125, 0.9364, 0.6946], ["O", 0.2955, 0.081, 0.5456], ["Mg", 0.458, 0.169, 0.5958], ["O", 0.6953, 0.1127, 0.4483], ["Hf", 0.9543, 0.7192, 0.5869], ["O", 0.6734, 0.6198, 0.7333], ["O", 0.6118, 0.3083, 0.4037], ["O", 0.4129, 0.295, 0.7603], ["O", 0.4131, 0.061, 0.8113], ["O", 0.7741, 0.7503, 0.261], ["O", 0.5835, 0.2986, 0.6796], ["O", 0.6855, 0.4661, 0.3085], ["O", 0.1497, 0.1997, 0.5903], ["Mg", 0.5811, 0.0531, 0.815], ["Hf", 0.8614, 0.662, 0.7139], ["Hf", 0.4133, 0.6043, 0.6407], ["O", 0.2451, 0.7549, 0.6694], ["O", 0.8675, 0.8867, 0.7518], ["O", 0.0146, 0.7284, 0.763], ["O", 0.9027, 0.5863, 0.3761], ["O", 0.4814, 0.4297, 0.3903], ["O", 0.794, 0.6019, 0.6393], ["O", 0.8001, 0.9495, 0.5879], ["O", 0.1106, 0.551, 0.7191], ["O", 0.2792, 0.496, 0.3841], ["O", 0.0858, 0.1861, 0.6957], ["O", 0.4772, 0.8138, 0.4162], ["O", 0.2459, 0.4171, 0.7599], ["Hf", 0.6832, 0.5206, 0.3823], ["O", 0.0014, 0.0088, 0.3438], ["Hf", 0.8551, 0.4588, 0.2931], ["Mg", 0.4262, 0.6749, 0.3504], ["O", 0.4168, 0.3253, 0.5946], ["Mg", 0.6537, 0.3818, 0.4995], ["Hf", 0.3103, 0.2713, 0.5286], ["O", 0.0262, 0.8107, 0.657], ["O", 0.3173, 0.1237, 0.6609], ["Hf", 0.0096, 0.0675, 0.417], ["O", 0.4346, 0.9835, 0.6055], ["Hf", 0.3223, 0.3749, 0.3366], ["O", 0.4329, 0.4415, 0.6764], ["O", 0.8505, 0.0148, 0.2653], ["Hf", 0.6462, 0.7871, 0.7487], ["O", 0.3093, 0.8475, 0.4908], ["O", 0.4597, 0.2899, 0.4833], ["O", 0.6914, 0.7748, 0.4823], ["O", 0.3108, 0.7556, 0.3378], ["Hf", 0.7656, 0.8787, 0.3216], ["Hf", 0.0811, 0.3605, 0.7182], ["Mg", 0.4669, 0.9167, 0.3044], ["O", 0.0088, 0.9135, 0.5462], ["O", 0.411, 0.005, 0.2576], ["Hf", 0.6551, 0.7816, 0.5609], ["Hf", 0.1878, 0.7429, 0.7484], ["O", 0.2621, 0.9421, 0.7276], ["Hf", 0.6848, 0.1974, 0.3808], ["O", 0.9144, 0.2313, 0.5525], ["O", 0.019, 0.9092, 0.4483], ["O", 0.5162, 0.6388, 0.8052], ["O", 0.8437, 0.4265, 0.2205], ["O", 0.1582, 0.0554, 0.2458], ["Hf", 0.373, 0.8204, 0.5581], ["O", 0.5591, 0.6017, 0.6009], ["Hf", 0.841, 0.3398, 0.5865], ["Hf", 0.044, 0.1066, 0.2781], ["O", 0.7223, 0.1836, 0.6357], ["O", 0.8887, 0.2268, 0.7384], ["Hf", 0.4475, 0.7523, 0.842], ["Hf", 0.4373, 0.1414, 0.7384], ["O", 0.5822, 0.8405, 0.3136], ["Mg", 0.2812, 0.0418, 0.2926], ["Hf", 0.856, 0.7525, 0.4815], ["O", 0.0448, 0.5094, 0.3155], ["O", 0.8345, 0.4811, 0.7207], ["O", 0.298, 0.0267, 0.439], ["Mg", 0.0068, 0.3406, 0.3458], ["O", 0.1299, 0.2929, 0.3071], ["O", 0.8032, 0.2689, 0.3198], ["Hf", 0.2323, 0.9192, 0.6495], ["O", 0.7626, 0.5562, 0.4573], ["O", 0.2937, 0.7435, 0.8068], ["Hf", 0.8896, 0.2503, 0.4738], ["Mg", 0.6198, 0.5858, 0.2832], ["O", 0.6537, 0.3492, 0.5791], ["O", 0.8635, 0.3565, 0.4134], ["Hf", 0.4012, 0.2161, 0.407], ["Hf", 0.254, 0.261, 0.6536], ["O", 0.0056, 0.245, 0.4117], ["Hf", 0.1053, 0.702, 0.3393], ["O", 0.7002, 0.6895, 0.3564], ["O", 0.4382, 0.5367, 0.2979], ["Hf", 0.1235, 0.5648, 0.6375], ["O", 0.359, 0.2151, 0.3309], ["O", 0.4712, 0.6751, 0.7097], ["Mg", 0.8985, 0.0592, 0.7176], ["O", 0.6359, 0.2158, 0.7713], ["O", 0.553, 0.8686, 0.5225], ["O", 0.8729, 0.048, 0.4826], ["Hf", 0.9643, 0.5458, 0.4473], ["O", 0.9978, 0.6988, 0.5037], ["O", 0.519, 0.803, 0.6138], ["Hf", 0.9742, 0.0786, 0.551], ["Hf", 0.6006, 0.4489, 0.6335], ["O", 0.6065, 0.897, 0.7968], ["O", 0.2811, 0.6302, 0.5873], ["O", 0.9624, 0.3732, 0.6513], ["Hf", 0.651, 0.9138, 0.4503], ["O", 0.4971, 0.0401, 0.3676], ["O", 0.2161, 0.4434, 0.6531], ["O", 0.1405, 0.6955, 0.4164], ["O", 0.5207, 0.03, 0.7048], ["O", 0.3795, 0.6386, 0.9018], ["O", 0.8246, 0.3759, 0.5084], ["O", 0.5252, 0.9386, 0.8793], ["O", 0.3288, 0.4434, 0.5035], ["O", 0.0703, 0.4484, 0.4727], ["O", 0.1211, 0.1841, 0.4925], ["O", 0.9739, 0.5498, 0.5917], ["O", 0.9752, 0.6764, 0.2783], ["O", 0.1779, 0.8191, 0.5778], ["Hf", 0.602, 0.9894, 0.6507], ["O", 0.7849, 0.6972, 0.5526], ["O", 0.793, 0.9619, 0.3939], ["Hf", 0.7524, 0.2878, 0.7118], ["O", 0.2278, 0.2377, 0.4077], ["Hf", 0.1787, 0.9234, 0.5028], ["O", 0.2108, 0.9022, 0.3475], ["Hf", 0.437, 0.477, 0.755], ["Hf", 0.3331, 0.8745, 0.4067], ["Hf", 0.203, 0.3919, 0.4468], ["H", 0.7945, 0.7984, 0.2291], ["H", 0.9251, 0.7225, 0.271], ["H", 0.4446, 0.0407, 0.2244], ["H", 0.9119, 0.4971, 0.1997], ["H", 0.9229, 0.883, 0.7786], ["H", 0.3923, 0.582, 0.9253], ["H", 0.3283, 0.9892, 0.8232], ["H", 0.487, 0.9463, 0.9109]]}, "definitions": "The barrier for holes is the channel's valence edge less the insulator's, and that for electrons is the insulator's conduction edge less the channel's. By our own rule, the glass's valence edge passes over one filled level for every 20 anions, which in oxides usually puts it 0.2 to 0.7 eV under the highest, and with nitrogen can put it further. Its conduction edge passes over up to as many empty levels that are spread over fewer than ten atoms.", "run_times": ["r²SCAN and HSE06 on the channel in our DFT code, 2 runs (3 to 12 atoms): 10 to 58 s each on 16 vCPUs (AMD EPYC).", "melt, quench and vibrations of the glass with PET-MAD, 6 runs (98 atoms): 1,162 to 2,651 s each on 4 vCPUs (AMD EPYC, Intel Xeon).", "r²SCAN relaxation of the glass in our DFT code, 6 runs (98 atoms): 187 to 298 s each on 16 vCPUs (AMD EPYC).", "levels of the glass in our DFT code, once with HSE06 and twice with dielectric-dependent PBE0, 6 runs (98 atoms): 358 to 426 s each on 16 vCPUs (AMD EPYC).", "melt and quench of the film with PET-MAD, 16 runs (138 atoms): 1,072 to 2,748 s each on 4 vCPUs (AMD EPYC, Intel Xeon).", "relaxation of the sheet on the film with PET-MAD and D3, 16 runs (174 atoms): 331 to 861 s each on 4 vCPUs (AMD EPYC, Intel Xeon).", "r²SCAN+rVV10 relaxation of the stack in our DFT code, 16 runs (174 atoms): 94 to 286 s each on 16 vCPUs (AMD EPYC, Intel Xeon)."]}